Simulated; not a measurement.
{"formula": "Ti6Ni7Al16", "space_group": "Fm-3m", "property": "core-level shift in X-ray photoemission", "of": {"line": "Al 2p", "reference": "aluminium, in space group 225"}, "method": {"name": "r²SCAN without spin–orbit coupling, with a core electron lifted to the Fermi level on one atom in a supercell of 29 atoms, and the valence electrons relaxed (ΔSCF). Our own script subtracts the reference crystal's result", "program": "VASP 6.6.1", "known_error": "In our tests on 43 lines of metals it missed the measured shifts by 0.3 eV on average, and Pd's and Pt's in intermetallics were about 0.6 too high."}, "notes": ["The sites of Al are numbered as the structure lists them, and a value without a site is the mean over its atoms.", "A positive shift is a higher binding energy than the reference's. The initial-state part is from the level's depth in the ground state, and the screening part is positive where the hole is screened less well than in the reference. Satellites, vibrations and surfaces are left out.", "The level's depth is from the crystal's own cell, and the screening part from two runs of the supercell with the same settings, with the hole and without. There the hole's atom is a species of its own, and the others may have softer PAW files.", "The reference was calculated at its measured structure."], "values": {"binding_energy_from_the_fermi_level_eV": 72.1, "binding_energy_shift_eV": -0.6, "initial_state_part_eV": -0.92, "screening_part_eV": 0.32, "binding_energy_from_the_fermi_level_by_site_eV": {"Al1": 72.52, "Al2": 71.67}, "binding_energy_shift_by_site_eV": {"Al1": -0.18, "Al2": -1.03}, "initial_state_part_by_site_eV": {"Al1": -0.52, "Al2": -1.32}, "screening_part_by_site_eV": {"Al1": 0.34, "Al2": 0.29}, "counted_from": "the Fermi level", "reference_counted_from": "the Fermi level"}, "structure": {"cell": {"a": 11.734}, "sites": [["Ti", "24e", 0.3173, 0, 0], ["Ni", "4a", 0, 0, 0], ["Ni", "24d", 0, 0.25, 0.25], ["Al", "32f", 0.119, 0.119, 0.119], ["Al", "32f", 0.3372, 0.3372, 0.3372]], "relaxed_in": "r²SCAN", "starting_structure": "a calculated one from the Materials Project"}, "ground_state": {"method": "r²SCAN", "program": "our DFT code", "energy_above_hull_meV_per_atom": 0, "magnetic_order": "none"}, "run_times": {"this_property": ["VASP, r²SCAN ground state with its core levels, 2 runs: 12 s (1 atom, 23×23×23 k-mesh) and 8.2 min (29 atoms, 6×6×6 k-mesh) on 16 vCPUs (AMD EPYC).", "VASP, r²SCAN ΔSCF core-level binding energy from a ground state and a core-hole run, 3 runs (4×4×4 k-mesh): from 77 s (27 atoms) to 4.9 min (29 atoms) on 16 vCPUs (AMD EPYC), summing to 10 min.", "Together these used 4.9 vCPU-hours.", "Its runs, timed or not, include those on its reference."]}}